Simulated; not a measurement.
{"material": "TiN(001) on IrSi(010) (MnP structure)", "family": "metal films on silicides and a germanide", "design": {"metal": "TiN(001)", "substrate": "IrSi(010)"}, "interface": "TiN(001) on IrSi(010) (MnP structure)", "metal_structure": "rock salt", "model": "A clean film on a clean face, at 0 K. It is strained to a common cell with at least six of its atoms to a layer, and never to a smaller one or a multiple of that, even where the two lattices match, so it usually meets the face at many different sites. The work of adhesion is the work to part them, or twice the metal's surface energy if that is less. The contact angle follows from it by the Young–Dupré equation.", "method": "r²SCAN+rVV10 with PAW at 450 eV, in the DFT code. The learned potential PET-MAD searched for the face's reconstruction and the film's placing, and DFT relaxed the lowest that it found, with the ceramic's lower half held and the film's outer layers rigid. There is no dipole correction. Each material's crystal and surface energy, and an insulator's band edges, were calculated once beforehand, and aren't among this design's timed runs.", "check_against_measurements": {"summary": "No measurement of wetting was found for these crystals, so the values are unchecked. On insulating oxides and halides, the same method's changes were 0.73 J/m² off, against 0.84 for predicting none.", "properties": {}}, "warnings": ["The film is perfectly ordered, and none of its elements is let gather at a face. Its contact angle is only formal."], "work_of_adhesion_J_per_m2": 2.2, "work_to_part_J_per_m2": 2.2, "work_to_part_before_sides_relax_J_per_m2": 3.26, "work_to_part_by_PET_MAD_J_per_m2": 1.31, "given_back_as_sides_relax_J_per_m2": {"film": 0.78, "ceramic": 0.29}, "contact_angle_degrees": 77, "metal_surface_energy_J_per_m2": 1.78, "ceramic_surface_energy_mean_of_both_faces_J_per_m2": 2.35, "first_layer_above_highest_ceramic_atom_angstrom": 2.07, "first_layer_to_nearest_ceramic_atom": {"N–Ir": {"least_angstrom": 2.13, "mean_angstrom": 3.12, "film_atoms": 12, "film_atoms_near_the_least": 2, "near_means_within_angstrom": 0.35}, "N–Si": {"least_angstrom": 1.9, "mean_angstrom": 2.97, "film_atoms": 12, "film_atoms_near_the_least": 2, "near_means_within_angstrom": 0.35}, "Ti–Ir": {"least_angstrom": 2.48, "mean_angstrom": 2.97, "film_atoms": 12, "film_atoms_near_the_least": 4, "near_means_within_angstrom": 0.35}, "Ti–Si": {"least_angstrom": 2.59, "mean_angstrom": 2.89, "film_atoms": 12, "film_atoms_near_the_least": 7, "near_means_within_angstrom": 0.35}}, "in_the_top_angstrom_of_a_cell_of_the_bare_face": "2 Si and 2 Ir", "area_angstrom2": 104.1, "film_principal_strains": [0.042, -0.0674], "angle_as_laid_between_film_shortest_in_plane_bond_and_face_shortest_repeat_degrees": 0.0, "k_mesh": [3, 2, 1], "crystals": ["IrSi is indexed in Pnma, with a = 5.536 Å, b = 3.232 Å, c = 6.268 Å, as DFT relaxed it. It started from the Crystallography Open Database's entry 1527672, which PET-MAD relaxed first."], "structure_relaxed_by_PET_MAD": {"cell_angstrom": [[-6.268, 5.536, 0.0], [-6.268, -11.072, 0.0], [0.0, 0.0, 27.851]], "elements": ["Ir", "Ir", "Ir", "Ir", "Ir", "Ir", "Si", "Si", "Si", "Si", "Si", "Si", "Ir", "Ir", "Ir", "Ir", "Ir", "Ir", "Si", "Si", "Si", "Si", "Si", "Si", "Ir", "Ir", "Ir", "Ir", "Ir", "Ir", "Si", "Si", "Si", "Si", "Si", "Si", "Ir", "Ir", "Ir", "Ir", "Ir", "Ir", "Si", "Si", "Si", "Si", "Si", "Si", "Ir", "Ir", "Ir", "Ir", "Ir", "Ir", "Si", "Si", "Si", "Si", "Si", "Si", "Ir", "Ir", "Ir", "Ir", "Ir", "Ir", "Si", "Si", "Si", "Si", "Si", "Si", "Ti", "Ti", "Ti", "Ti", "Ti", "Ti", "Ti", "Ti", "Ti", "Ti", "Ti", "Ti", "N", "N", "N", "N", "N", "N", "N", "N", "N", "N", "N", "N", "Ti", "Ti", "Ti", "Ti", "Ti", "Ti", "Ti", "Ti", "Ti", "Ti", "Ti", "Ti", "N", "N", "N", "N", "N", "N", "N", "N", "N", "N", "N", "N", "Ti", "Ti", "Ti", "Ti", "Ti", "Ti", "Ti", "Ti", "Ti", "Ti", "Ti", "Ti", "N", "N", "N", "N", "N", "N", "N", "N", "N", "N", "N", "N", "Ti", "Ti", "Ti", "Ti", "Ti", "Ti", "Ti", "Ti", "Ti", "Ti", "Ti", "Ti", "N", "N", "N", "N", "N", "N", "N", "N", "N", "N", "N", "N"], "positions_angstrom": [[-11.245, -5.441, 5.599], [-4.977, 0.095, 5.599], [-4.977, -5.441, 5.599], [-10.689, -2.673, 5.599], [-4.422, 2.863, 5.599], [-4.422, -2.673, 5.599], [-9.134, -4.496, 5.5], [-2.867, 1.04, 5.5], [-2.867, -4.496, 5.5], [-6.532, -1.728, 5.5], [-6.532, -7.264, 5.5], [-6.532, 3.808, 5.5], [-7.574, 0.009, 6.941], [-7.574, -5.526, 6.941], [-1.307, 0.009, 6.941], [-8.092, -2.758, 6.94], [-8.092, -8.294, 6.94], [-1.824, -2.758, 6.94], [-9.782, -1.004, 7.017], [-9.782, -6.54, 7.017], [-3.515, -1.004, 7.017], [-5.884, -9.307, 7.016], [-5.884, 1.764, 7.016], [-5.884, -3.772, 7.016], [-11.251, -5.526, 8.648], [-4.983, 0.01, 8.648], [-4.983, -5.526, 8.648], [-10.685, -2.758, 8.648], [-4.418, 2.778, 8.648], [-4.418, -2.758, 8.648], [-9.01, -4.532, 8.648], [-2.742, 1.004, 8.648], [-2.742, -4.532, 8.648], [-6.659, -1.764, 8.648], [-6.659, -7.3, 8.648], [-6.659, 3.772, 8.648], [-7.585, 0.004, 10.27], [-7.523, -5.51, 10.253], [-1.307, -0.02, 10.2], [-8.042, -2.751, 10.288], [-8.107, -8.31, 10.205], [-1.888, -2.764, 10.266], [-9.862, -0.965, 10.343], [-9.758, -6.555, 10.223], [-3.6, -1.039, 10.325], [-5.897, -9.326, 10.233], [-5.893, 1.705, 10.259], [-5.742, -3.774, 10.382], [-11.254, -5.584, 11.793], [-4.87, -0.09, 12.172], [-5.037, -5.524, 12.141], [-10.694, -2.79, 11.814], [-4.429, 2.707, 11.834], [-4.404, -2.812, 12.382], [-8.969, -4.576, 11.916], [-2.729, 0.932, 11.876], [-2.711, -4.438, 11.995], [-6.596, -1.823, 11.967], [-6.676, -7.206, 11.903], [-6.713, 3.707, 11.921], [-7.507, -0.08, 13.313], [-7.714, -5.608, 13.823], [-1.234, -0.102, 13.352], [-8.203, -2.87, 13.361], [-8.107, -8.381, 13.246], [-1.645, -2.854, 13.848], [-9.708, -1.031, 13.458], [-9.85, -6.626, 13.357], [-3.404, -1.09, 13.823], [-5.908, -9.332, 13.341], [-5.758, 1.701, 13.507], [-6.022, -3.769, 13.828], [-14.152, 1.84, 15.879], [-12.109, 4.203, 16.03], [-9.929, 6.546, 16.032], [-14.104, -2.335, 15.756], [-12.001, -0.099, 15.994], [-9.954, 2.272, 15.949], [-7.802, 4.673, 15.882], [-12.043, -4.174, 16.013], [-9.911, -1.894, 16.014], [-14.148, 5.974, 15.812], [-12.038, 8.308, 15.999], [-16.202, -0.461, 15.996], [-14.119, 3.914, 16.134], [-12.044, 6.223, 16.064], [-9.937, 8.535, 16.029], [-14.106, -0.26, 15.97], [-12.027, 2.056, 15.748], [-9.984, 4.43, 15.715], [-7.855, 6.709, 16.117], [-12.023, -2.102, 16.011], [-9.941, 0.231, 15.996], [-7.878, 2.547, 15.988], [-5.747, 4.846, 16.003], [-16.228, 1.585, 16.012], [-16.199, 1.604, 18.124], [-14.118, 3.917, 18.149], [-12.047, 6.224, 18.12], [-9.934, 8.545, 18.125], [-14.118, -0.243, 18.132], [-12.035, 2.06, 18.096], [-9.939, 4.382, 18.105], [-7.85, 6.698, 18.146], [-12.044, -2.085, 18.116], [-9.944, 0.244, 18.101], [-7.879, 2.54, 18.116], [-5.775, 4.836, 18.127], [-14.113, 1.832, 18.074], [-12.027, 4.142, 18.074], [-9.946, 6.456, 18.076], [-14.119, -2.304, 18.098], [-12.037, -0.007, 18.064], [-9.951, 2.316, 18.04], [-7.862, 4.614, 18.071], [-12.027, -4.156, 18.104], [-9.942, -1.848, 18.1], [-14.127, 6.002, 18.096], [-12.044, 8.298, 18.092], [-16.204, -0.467, 18.093], [-14.123, 1.843, 20.239], [-12.034, 4.15, 20.239], [-9.944, 6.456, 20.239], [-14.123, -2.309, 20.239], [-12.034, -0.002, 20.239], [-9.944, 2.304, 20.239], [-7.855, 4.611, 20.239], [-12.034, -4.154, 20.239], [-9.944, -1.848, 20.239], [-14.123, 5.995, 20.239], [-12.034, 8.302, 20.239], [-16.212, -0.464, 20.239], [-14.123, 3.919, 20.239], [-12.034, 6.226, 20.239], [-9.944, 8.532, 20.239], [-14.123, -0.233, 20.239], [-12.034, 2.074, 20.239], [-9.944, 4.38, 20.239], [-7.855, 6.687, 20.239], [-12.034, -2.078, 20.239], [-9.944, 0.228, 20.239], [-7.855, 2.535, 20.239], [-5.766, 4.842, 20.239], [-16.212, 1.612, 20.239], [-16.212, 1.612, 22.352], [-14.123, 3.919, 22.352], [-12.034, 6.226, 22.352], [-9.944, 8.532, 22.352], [-14.123, -0.233, 22.352], [-12.034, 2.074, 22.352], [-9.944, 4.38, 22.352], [-7.855, 6.687, 22.352], [-12.034, -2.078, 22.352], [-9.944, 0.228, 22.352], [-7.855, 2.535, 22.352], [-5.766, 4.842, 22.352], [-14.123, 1.843, 22.352], [-12.034, 4.15, 22.352], [-9.944, 6.456, 22.352], [-14.123, -2.309, 22.352], [-12.034, -0.002, 22.352], [-9.944, 2.304, 22.352], [-7.855, 4.611, 22.352], [-12.034, -4.154, 22.352], [-9.944, -1.848, 22.352], [-14.123, 5.995, 22.352], [-12.034, 8.302, 22.352], [-16.212, -0.464, 22.352]]}, "structure_relaxed_by_DFT": {"cell_angstrom": [[-6.268, 5.536, 0.0], [-6.268, -11.072, 0.0], [0.0, 0.0, 27.851]], "elements": ["Ir", "Ir", "Ir", "Ir", "Ir", "Ir", "Si", "Si", "Si", "Si", "Si", "Si", "Ir", "Ir", "Ir", "Ir", "Ir", "Ir", "Si", "Si", "Si", "Si", "Si", "Si", "Ir", "Ir", "Ir", "Ir", "Ir", "Ir", "Si", "Si", "Si", "Si", "Si", "Si", "Ir", "Ir", "Ir", "Ir", "Ir", "Ir", "Si", "Si", "Si", "Si", "Si", "Si", "Ir", "Ir", "Ir", "Ir", "Ir", "Ir", "Si", "Si", "Si", "Si", "Si", "Si", "Ir", "Ir", "Ir", "Ir", "Ir", "Ir", "Si", "Si", "Si", "Si", "Si", "Si", "Ti", "Ti", "Ti", "Ti", "Ti", "Ti", "Ti", "Ti", "Ti", "Ti", "Ti", "Ti", "N", "N", "N", "N", "N", "N", "N", "N", "N", "N", "N", "N", "Ti", "Ti", "Ti", "Ti", "Ti", "Ti", "Ti", "Ti", "Ti", "Ti", "Ti", "Ti", "N", "N", "N", "N", "N", "N", "N", "N", "N", "N", "N", "N", "Ti", "Ti", "Ti", "Ti", "Ti", "Ti", "Ti", "Ti", "Ti", "Ti", "Ti", "Ti", "N", "N", "N", "N", "N", "N", "N", "N", "N", "N", "N", "N", "Ti", "Ti", "Ti", "Ti", "Ti", "Ti", "Ti", "Ti", "Ti", "Ti", "Ti", "Ti", "N", "N", "N", "N", "N", "N", "N", "N", "N", "N", "N", "N"], "positions_angstrom": [[-11.245, -5.441, 5.599], [-4.977, 0.095, 5.599], [-4.977, -5.441, 5.599], [-10.689, -2.673, 5.599], [-4.422, 2.863, 5.599], [-4.422, -2.673, 5.599], [-9.134, -4.496, 5.5], [-2.867, 1.04, 5.5], [-2.867, -4.496, 5.5], [-6.532, -1.728, 5.5], [-6.532, -7.264, 5.5], [-6.532, 3.808, 5.5], [-7.574, 0.009, 6.941], [-7.574, -5.526, 6.941], [-1.307, 0.009, 6.941], [-8.092, -2.758, 6.94], [-8.092, -8.294, 6.94], [-1.824, -2.758, 6.94], [-9.782, -1.004, 7.017], [-9.782, -6.54, 7.017], [-3.515, -1.004, 7.017], [-5.884, -9.307, 7.016], [-5.884, 1.764, 7.016], [-5.884, -3.772, 7.016], [-11.251, -5.526, 8.648], [-4.983, 0.01, 8.648], [-4.983, -5.526, 8.648], [-10.685, -2.758, 8.648], [-4.418, 2.778, 8.648], [-4.418, -2.758, 8.648], [-9.01, -4.532, 8.648], [-2.742, 1.004, 8.648], [-2.742, -4.532, 8.648], [-6.659, -1.764, 8.648], [-6.659, -7.3, 8.648], [-6.659, 3.772, 8.648], [-7.563, -0.028, 10.258], [-7.499, -5.536, 10.236], [-1.286, -0.046, 10.201], [-8.096, -2.785, 10.283], [-8.117, -8.328, 10.203], [-1.911, -2.8, 10.209], [-9.837, -0.953, 10.313], [-9.724, -6.547, 10.186], [-3.567, -1.05, 10.278], [-5.918, -9.3, 10.207], [-5.928, 1.684, 10.211], [-5.774, -3.763, 10.345], [-11.282, -5.537, 11.681], [-4.893, -0.068, 12.053], [-5.035, -5.488, 12.116], [-10.71, -2.737, 11.796], [-4.4, 2.752, 11.667], [-4.395, -2.788, 12.296], [-9.028, -4.574, 11.879], [-2.76, 0.935, 11.813], [-2.711, -4.427, 11.968], [-6.599, -1.815, 11.912], [-6.666, -7.197, 11.896], [-6.679, 3.689, 11.873], [-7.477, -0.062, 13.252], [-7.737, -5.6, 13.691], [-1.228, -0.086, 13.264], [-8.227, -2.854, 13.287], [-8.148, -8.379, 13.171], [-1.594, -2.829, 13.751], [-9.68, -1.0, 13.398], [-9.921, -6.631, 13.301], [-3.396, -1.081, 13.689], [-5.923, -9.351, 13.3], [-5.678, 1.713, 13.445], [-6.03, -3.762, 13.712], [-14.156, 1.838, 15.721], [-12.125, 4.218, 15.876], [-9.938, 6.57, 15.828], [-14.11, -2.35, 15.579], [-11.994, -0.111, 15.796], [-9.952, 2.284, 15.798], [-7.786, 4.698, 15.716], [-12.022, -4.165, 15.896], [-9.892, -1.894, 15.872], [-14.152, 5.978, 15.652], [-12.038, 8.305, 15.804], [-16.193, -0.465, 15.826], [-14.121, 3.936, 16.027], [-12.074, 6.225, 15.975], [-9.909, 8.558, 15.915], [-14.096, -0.257, 15.847], [-12.036, 2.064, 15.599], [-10.005, 4.432, 15.559], [-7.847, 6.733, 16.019], [-12.013, -2.101, 15.887], [-9.93, 0.254, 15.875], [-7.896, 2.56, 15.872], [-5.763, 4.85, 15.911], [-16.223, 1.584, 15.902], [-16.182, 1.607, 17.99], [-14.115, 3.924, 18.008], [-12.063, 6.243, 17.972], [-9.917, 8.561, 17.974], [-14.113, -0.244, 17.968], [-12.048, 2.057, 17.933], [-9.928, 4.396, 17.962], [-7.856, 6.706, 18.008], [-12.056, -2.078, 17.983], [-9.929, 0.245, 17.95], [-7.874, 2.55, 17.952], [-5.782, 4.838, 17.99], [-14.114, 1.838, 17.936], [-12.023, 4.155, 17.919], [-9.955, 6.466, 17.905], [-14.121, -2.3, 17.97], [-12.026, 0.001, 17.899], [-9.959, 2.324, 17.89], [-7.86, 4.626, 17.934], [-12.018, -4.148, 17.976], [-9.949, -1.845, 17.967], [-14.132, 6.008, 17.968], [-12.032, 8.312, 17.947], [-16.217, -0.465, 17.964], [-14.123, 1.85, 20.097], [-12.034, 4.157, 20.097], [-9.945, 6.463, 20.097], [-14.123, -2.302, 20.097], [-12.034, 0.005, 20.097], [-9.945, 2.312, 20.097], [-7.856, 4.618, 20.097], [-12.034, -4.147, 20.097], [-9.945, -1.84, 20.097], [-14.123, 6.002, 20.097], [-12.034, 8.309, 20.097], [-16.213, -0.456, 20.097], [-14.123, 3.926, 20.097], [-12.034, 6.233, 20.097], [-9.945, 8.539, 20.097], [-14.123, -0.226, 20.097], [-12.034, 2.081, 20.097], [-9.945, 4.387, 20.097], [-7.856, 6.694, 20.097], [-12.034, -2.071, 20.097], [-9.945, 0.235, 20.097], [-7.856, 2.542, 20.097], [-5.767, 4.849, 20.097], [-16.213, 1.619, 20.097], [-16.212, 1.62, 22.209], [-14.123, 3.926, 22.209], [-12.034, 6.233, 22.209], [-9.945, 8.539, 22.209], [-14.123, -0.226, 22.209], [-12.034, 2.081, 22.209], [-9.945, 4.387, 22.209], [-7.856, 6.694, 22.209], [-12.034, -2.071, 22.209], [-9.945, 0.236, 22.209], [-7.856, 2.542, 22.209], [-5.767, 4.849, 22.209], [-14.123, 1.85, 22.209], [-12.034, 4.157, 22.209], [-9.945, 6.463, 22.209], [-14.123, -2.302, 22.209], [-12.034, 0.005, 22.209], [-9.945, 2.312, 22.209], [-7.856, 4.618, 22.209], [-12.034, -4.147, 22.209], [-9.945, -1.84, 22.209], [-14.123, 6.002, 22.209], [-12.034, 8.309, 22.209], [-16.213, -0.456, 22.209]]}, "notes_on_the_results": {"warnings": ["The ceramic's top, from which the height is taken, is at its highest Ir, and 0.36 Å above the bare face's. Of the atoms in its outer 1 Å, 2 of 6 Ir have risen by 0.43 to 0.48 Å and 2 of 6 Si have risen by 0.29 to 0.32 Å. The rest have kept their heights within 0.1 Å."]}, "run_times": ["search of a film's placings with PET-MAD (168 atoms): 182 s on 16 vCPUs (AMD EPYC).", "r²SCAN+rVV10 relaxation of a slab, 5 runs (72 to 168 atoms): 56 to 619 s each on 16 vCPUs (AMD EPYC, Intel Xeon)."]}